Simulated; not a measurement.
{"formula": "Mg3Rh2IrSn3", "space_group": "P-62m", "property": "electric field gradients and quadrupole couplings", "method": {"name": "r²SCAN", "program": "dft", "known_error": "These runs use's own PAW data, which differ from the ground state's."}, "notes": ["The gradients are for atoms at rest. Vzz is the tensor's principal value of largest size. A coupling is the size of eQVzz/h, for the isotope's tabulated quadrupole moment Q (Stone, IAEA, INDC(NDS)-0833, 2021).", "Spin–orbit coupling is left out, which can move the gradients at and beside Ir and Sn. In our tests it moved some heavy elements' by next to nothing, and Bi's in Bi₂Se₃ by over half."], "caution": "Some of these results are doubtful; see the notes after them.", "structure": {"cell": {"a": 7.509, "c": 3.241}, "sites": [["Mg", "3f", 0.2794, 0, 0], ["Rh", "2c", "1/3", "2/3", 0], ["Ir", "1b", 0, 0, 0.5], ["Sn", "3g", 0.6276, 0, 0.5]], "relaxed_in": "r²SCAN", "starting_structure": "a calculated one from the Alexandria database"}, "values": {"sites": {"Mg": {"Vzz_1e21_V_per_m2": -1.46, "asymmetry": 0.17, "isotope": "25Mg", "quadrupole_coupling_size_MHz": 7.04, "highest_NQR_line_MHz": 2.1}, "Rh": {"Vzz_1e21_V_per_m2": 4.82, "asymmetry": 0.0}, "Ir": {"Vzz_1e21_V_per_m2": 24.8, "asymmetry": 0.0, "Vzz_axis": "along c", "isotope": "191Ir", "quadrupole_coupling_size_MHz": 489, "highest_NQR_line_MHz": 245}, "Sn": {"Vzz_1e21_V_per_m2": 12.3, "asymmetry": 0.58}}}, "ground_state": {"method": "r²SCAN", "program": "dft", "energy_above_hull_meV_per_atom": 92, "magnetic_order": "none"}, "notes_on_the_results": {"notes": ["By Löwdin's projections in the DFT code, Ir's d orbitals hold 8.55 electrons, and dxy + dx²−y² − (dxz + dyz)/2 − dz² is +0.07, with z along the axis of Vzz. These counts move charge from anions to cations, so they compare only between sites with like neighbours, and to about 0.03 electron. A positive imbalance makes Vzz more positive, but uneven p orbitals, which aren't counted, often outweigh it.", "The gradient at Ir is less sure than the known error says.", "At Mg, Rh and Sn, a coarser mesh of k-points may change the gradient by up to a quarter, or by 0.04 × 10²¹ V/m² where it is small."]}, "run_times": {"this_property": ["r²SCAN single point with electric field gradients (9 atoms, 3,025 k-points): 70 s on 4 vCPUs (Intel Xeon).", "r²SCAN single point with electric field gradients on a coarser k-mesh as a check (9 atoms, 1,620 k-points): 1.9 min on 4 vCPUs (Intel Xeon).", "r²SCAN single point (9 atoms, 735 k-points): 41 s on 4 vCPUs (Intel Xeon).", "Together these used 15 vCPU-minutes."]}}